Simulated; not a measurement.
{"formula": "Cs2YP2S7", "space_group": "C2", "property": "spin–orbit splittings at the band edges", "method": {"name": "r²SCAN with spin–orbit coupling", "program": "dft", "known_error": "In our tests on 11 semiconductors with no atom heavier than tellurium, r²SCAN's split-off energies were typically 5% under the measured ones (in Carrier and Wei, arXiv:cond-mat/0403409), while its gaps are usually too narrow, and its spin splittings have had only one test against measurement (Sakano et al., arXiv:1205.3005)."}, "notes": ["The bands, and so the gap, were made self-consistent with spin–orbit coupling, with no atom moved.", "Coordinates of k are in the reciprocal axes of the conventional cell.", "The remaining notes are on the crystal's structure and ground state.", "The gap in r²SCAN+rVV10 is typically 20 to 30% too narrow, by our tests."], "values": {"r²SCAN_gap_without_the_coupling_eV": 2.6, "r²SCAN_gap_with_the_coupling_eV": 2.59, "valence_top_at": "near k = (0.33, 0, −0.46)", "conduction_bottom_at": "near k = (0.67, 0, −0.58)", "valence_spin_splitting_meV": 6, "conduction_spin_splitting_meV": 3}, "structure": {"cell": {"a": 20.609, "b": 6.859, "c": 9.673, "beta": 110.07}, "sites": [["Cs", "4c", 0.0285, 0, 0.2645], ["Cs", "4c", 0.206, 0.4941, 0.3489], ["Y", "4c", 0.1554, 0.5184, 0.8428], ["P", "4c", 0.0508, 0.5004, 0.4836], ["P", "4c", 0.1644, 0.979, 0.0452], ["S", "4c", 0.0268, 0.498, 0.2657], ["S", "4c", 0.101, 0.7436, 0.5906], ["S", "4c", 0.1027, 0.2653, 0.5979], ["S", "4c", 0.1004, 0.7451, 0.0184], ["S", "4c", 0.1079, 0.2294, -0.0026], ["S", "4c", 0.2235, 0.9224, 0.917], ["S", "4c", 0.2325, 0.9921, 0.2573]], "relaxed_in": "r²SCAN+rVV10", "starting_structure": "a guess, made by putting other elements into another crystal's structure, and relaxing or resizing it with learned potentials"}, "ground_state": {"method": "r²SCAN+rVV10", "program": "dft", "energy_above_hull_meV_per_atom": 0, "magnetic_order": "none"}, "notes_on_the_results": {"notes": ["Without the coupling, neither edge is a threefold level that lies clear of the other bands, so no split-off energy is given.", "Spins at the valence edge: the band's two branches lie 6.4 meV apart. The edge lies 0.121 Å⁻¹ from the zone-boundary point k = (0, 0, 0.5), where time reversal makes them meet, and 49 meV higher than the band there. That is more than the splitting, so the edge has been moved by something else, and no linear coefficient describes it. Close to that point the band's branches part by 2αk, with α of 0.12 eV Å roughly along [1 0 2] and next to nothing across it, which doesn't count as the edge's.", "Spins at the conduction edge: the band's two branches lie 2.9 meV apart. The edge lies 0.139 Å⁻¹ from the zone-boundary point k = (1, 0, −0.5), where time reversal makes them meet, and 23 meV lower than the band there. That is more than the splitting, so the edge has been moved by something else, and no linear coefficient describes it."]}, "run_times": {"this_property": ["r²SCAN single point (24 atoms, 16 k-points): 22 s on 4 vCPUs (Intel Xeon).", "r²SCAN single point (24 atoms, 64 k-points): 26 s on 16 vCPUs (Intel Xeon).", "r²SCAN single point with band energies, 3 runs (24 atoms, 16 k-points): from 18 s (bands at 48 k-points) to 54 s (bands at 40 k-points) on 16 vCPUs, summing to 93 s.", "r²SCAN+SOC single point with band energies (24 atoms, 16 k-points, with a search for the band edges over many further k-points): 2.9 min on 16 vCPUs (Intel Xeon).", "Together these used 79 vCPU-minutes."]}}